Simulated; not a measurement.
{"formula": "BaZnAsF", "space_group": "P4/nmm", "property": "effective masses", "method": {"name": "r²SCAN without spin–orbit coupling or phonons, as the bare bands' conductivity masses, averaged over each edge's carriers at 300 K", "program": "The DFT code and BoltzTraP2 26.3.1", "known_error": "In our tests against HSE06 with spin–orbit coupling, r²SCAN's mean masses were 8% off for the electrons of 12 semiconductors and 13% off for the holes of nine, which were mostly too light."}, "notes": ["A carrier's mass is the harmonic mean over directions.", "The distance to the next band is the least at one k-point, among the states within 0.1 eV of the edge.", "Spin–orbit coupling splits a degenerate valence top, and can make the holes' density-of-states mass lighter.", "Values are capped at 50 mₑ. A heavier mass is only rough, and the interpolation's noise can make it far too light."], "caution": "Some of these results are doubtful; see the notes after them.", "values": {"electron_mass_mₑ": 0.24, "electron_masses_by_direction_mₑ": {"in the ab plane": 0.16, "along c": 2.9}, "electron_density_of_states_mass_mₑ": 0.39, "effective_density_of_conduction_states_at_300_K_per_cm3": 6.1e+18, "conduction_bottom_at": "Γ", "distance_to_the_next_conduction_band_eV": 1.18, "hole_mass_mₑ": 0.52, "hole_masses_by_direction_mₑ": {"in the ab plane": 0.35, "along c": "over 50"}, "hole_density_of_states_mass_mₑ": 2.9, "effective_density_of_valence_states_at_300_K_per_cm3": 1.2e+20, "valence_top_at": "Γ", "distance_to_the_next_valence_band_eV": 0.0}, "structure": {"origin_choice": 2, "cell": {"a": 4.234, "c": 9.565}, "sites": [["Ba", "2c", 0.25, 0.25, 0.3366], ["Zn", "2a", 0.75, 0.25, 0], ["As", "2c", 0.25, 0.25, 0.8455], ["F", "2b", 0.75, 0.25, 0.5]], "relaxed_in": "r²SCAN", "starting_structure": "a calculated one from the Materials Project"}, "ground_state": {"method": "r²SCAN", "program": "dft", "energy_above_hull_meV_per_atom": 0, "magnetic_order": "none"}, "notes_on_the_results": {"notes": ["Holes, whose edge lies at Γ: 0.35 mₑ in the ab plane and 180 along c, with a harmonic mean of 0.52. Their density-of-states mass, with all bands and valleys, is 2.89 mₑ. Two bands meet at the edge.", "A check of the slopes at some points suggests that the interpolation makes the holes about 9% too light.", "The remaining notes are on the crystal's structure and ground state.", "At its size, the gap in r²SCAN is typically 20 to 40% too narrow, by our tests, and can be under half the real one."]}, "run_times": {"this_property": ["r²SCAN single point with band energies, 3 runs (8 atoms, 128 k-points): from 7 s (bands at 1 k-point) to 17 s (bands at 97 k-points) on 4 vCPUs (Intel Xeon), summing to 37 s.", "r²SCAN single point with band energies, 4 runs (8 atoms, 128 k-points): from 9 s (bands at 246 k-points) to 14 s (bands at 320 k-points) on 16 vCPUs, summing to 47 s.", "BoltzTraP2, band interpolation and Boltzmann transport (8 atoms, 3 bands, 587 irreducible k-points): 16 s on 4 vCPUs (AMD EPYC).", "Together these used 16 vCPU-minutes."]}}